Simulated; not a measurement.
{"film": "amorphous Y₂O₃", "guest": "K", "charge": "+1", "method": "Plane-wave PAW DFT in our DFT code, at Γ, in fixed periodic cells with one added atom of the guest. Many starts were proposed by a learned potential, and r²SCAN found every structure here, with a cutoff of 330 eV, coarse grids and a held total spin. Energies are single points at those structures, with a free spin and the program's search for lower electronic states, in r²SCAN, r²SCAN+rVV10 and PBEsol at 570 eV, and in HSE06 and DD-PBE0 at 510 eV. (The cutoffs are smooth, and the program's warnings quote their upper ends, 10% higher.) Another method may prefer another site, spin or path than r²SCAN's. DD-PBE0 is PBE0 with 1/ε∞ of exact exchange, here 0.26. A full shell with a wide gap was tested for a magnetic state only in r²SCAN. There is no spin–orbit coupling, and no thermal or zero-point term. A cell's highest filled and lowest empty Kohn–Sham levels are given where they lie at the guest, shifted for its images, which can put them outside the gap.", "cells": "The film is modelled by 6 periodic cells, with no surface, which were chosen from 12 for a low energy and a wide gap. First the learned potential PET-MAD-S 1.6 quenched them from the melt at a median rate of about 600 K/ps, with springs to keep hot anions from pairing. r²SCAN, in an earlier build of our DFT code, then aged each by keeping whichever of over 100 local disturbances lowered it, and r²SCAN+rVV10 relaxed it to zero stress. This record uses 1 of them. Cell 1 is left out, as its film partly crystallised during the searches.", "check_against_measurements": "This film and charge haven't been checked. In the method's main check, which it missed, singly charged ions' barriers in SiO₂ and As₂Se₃ were about a quarter too low. Six looser comparisons were from 56% too low to 31% too high, and four disputed or doubtful measurements were missed by factors of 2 to 9.", "known_errors": "Cells' barriers scatter by a median 21% of their mean. A missed chain leaves a barrier too high, and a missed site too low. Searched twice as hard from another seed, 11 barriers under 2.8 eV moved by a mean of 7% (37% at worst). Higher ones are usually too high: 11 moved by a mean of 12% (39% at worst), mostly downwards. The RPA, at r²SCAN's structures, differed from 113 full shells' barriers by a mean of 4%, and VASP's r²SCAN from 14 barriers by 1%. In cells four times as large, 9 barriers at charge +1 moved by a mean of 1.4%, and 3 other saddles weren't found again. Real films have rarer and deeper traps, and other defects, than a few small cells do.", "film_alone": {"atoms_in_a_cell": {"O": 63, "Y": 42}, "density_g_per_cm3": 5.19, "r²SCAN_permittivity_at_Γ_as_a_median_of_three_cells": {"static": 17.87, "optical": 3.85}, "gap_at_Γ_eV": {"r²SCAN": 4.22, "r²SCAN+rVV10": 4.15, "PBEsol": 3.64, "HSE06": 5.21, "DD-PBE0": 6.03}}, "definitions": "A cell's barrier is the highest top on the lowest chain of hops found that takes the guest from its lowest site to a site at least 10 Å away, and counts from the lowest site. The search, in r²SCAN, pulled the guest from the low sites in many directions, ran elastic bands between some of them, converged the saddles that mattered, and relaxed to both sides of each. The other methods were run only at the first site and r²SCAN's one or two highest tops, so they can miss their own highest. It's that atom's own barrier, with no field and no other defect. The charge is the whole cell's, and the barrier has no correction for its images. The film's strain energy is that of its atoms as they stand, with the guest taken away, over the untouched film. Its lasting change compares the last site with the first, each emptied and relaxed. Two of the film's atoms count as bonded up to 0.33 Å over their covalent radii's sum, unless both are Si, Ge, B or P and they share two or more N, O or C neighbours. A bond is listed as broken or made only if their distance also changes by over 0.5 Å, and a metal's contacts with metals, Si or Ge aren't listed.", "this_charge's_mean_energy_over_the_stablest_at_mid-gap_eV": {"r²SCAN": 0.0, "HSE06": 0.0}, "mean_barrier_eV": {"r²SCAN": 2.7, "r²SCAN+rVV10": 2.72, "PBEsol": 2.23, "HSE06": 2.52, "DD-PBE0": 2.54}, "methods_spread_percent_of_r²SCAN's": 18, "rates": {"about": "log₁₀ of the rate a second of such a move, from each method's mean barrier, with an assumed prefactor of 10¹³ a second, no field, and the film and the charge unchanged. An error of 0.2 eV is 1.5 powers of ten at 400 °C.", "100 °C": {"r²SCAN": -23.5, "r²SCAN+rVV10": -23.7, "PBEsol": -17.1, "HSE06": -21.0, "DD-PBE0": -21.3, "r²SCAN's_slowest_and_fastest_cells": [-23.4, -23.4]}, "400 °C": {"r²SCAN": -7.2, "r²SCAN+rVV10": -7.4, "PBEsol": -3.7, "HSE06": -5.9, "DD-PBE0": -6.0, "r²SCAN's_slowest_and_fastest_cells": [-7.2, -7.2]}}, "by_cell": {"cell 2": {"search": "4 paths that a learned potential proposed, 246 pulls and 10 bands met 100 sites and 32 converged saddles, in 13,033 force calls, of which the last 4,104 gained little or nothing.", "barrier_eV": {"r²SCAN": 2.7, "r²SCAN+rVV10": 2.72, "PBEsol": 2.23, "HSE06": 2.52, "DD-PBE0": 2.54}, "r²SCAN": {"lowest_site": {"film's_bonds_changed": {"broken": {"Y–O": 9}, "made": {"Y–O": 8}}, "neighbours_Å": "O 2.43, O 2.48, O 2.61, O 2.61, O 2.68, O 2.94, Y 3.00, Y 3.09, Y 3.10", "guest's_Bader_charge_e": 0.77, "cell's_moment_μB": 0, "film's_strain_energy_eV": 0.79, "atoms_within_3.6_Å_of_the_guest_xyz": "O -1.48 1.73 0.85; O 2.09 1.09 0.77; O 1.60 0.22 -2.05; O -0.96 -2.21 1.02; O -1.62 -0.40 -2.10; O 1.36 -2.40 -1.02; Y -2.52 -1.58 -0.35; Y 0.32 -1.45 -2.71; Y 2.97 -0.72 -0.52; Y 0.37 2.70 1.59"}, "highest_top": {"distance_from_the_lowest_site_Å": 9.3, "film's_bonds_changed_since_then": {"broken": {"Y–O": 19}, "made": {"Y–O": 20}}, "neighbours_Å": "O 2.32, O 2.34, O 2.38, Y 2.75, O 2.98, O 3.19", "guest's_Bader_charge_e": 0.76, "cell's_moment_μB": 0, "film's_strain_energy_eV": 3.04, "atoms_within_3.6_Å_of_the_guest_xyz": "O -0.70 -2.10 -0.69; O -0.58 -0.67 2.16; O 0.23 1.77 -1.58; Y 0.97 2.49 0.65; O 2.13 1.04 1.81; Y 0.32 -2.57 1.56; O 2.18 -2.30 0.35; Y -2.41 -1.33 -1.82; O -0.73 2.55 2.04; Y 1.18 -2.84 -1.60; O 2.29 -1.10 -2.44; O -3.52 -0.10 -0.20"}, "hops": [{"top_eV": 2.04, "neighbours_at_the_top_Å": "O 2.39, O 2.46, O 2.53, O 2.53, O 2.74, Y 2.87, Y 2.92, Y 2.95", "next_site_eV": 1.17, "neighbours_there_Å": "O 2.44, O 2.52, O 2.63, O 2.67, O 2.75, Y 2.96, Y 3.14, O 3.17, O 3.21", "guest_moves_Å": 4.8, "film's_largest_move_Å": 2.1, "lesser_sites_passed": 2}, {"top_eV": 2.4, "neighbours_at_the_top_Å": "O 2.35, O 2.43, O 2.47, O 2.56, Y 2.65, Y 2.89, O 3.00, O 3.07, O 3.17", "next_site_eV": 1.83, "neighbours_there_Å": "O 2.30, O 2.34, O 2.42, O 2.55, O 2.65, Y 2.83, Y 3.07, O 3.12", "guest_moves_Å": 3.3, "film's_largest_move_Å": 2.4, "lesser_sites_passed": 4}, {"top_eV": 2.18, "neighbours_at_the_top_Å": "O 2.26, O 2.33, O 2.34, O 2.46, O 2.84, O 3.22", "next_site_eV": 0.74, "neighbours_there_Å": "O 2.40, O 2.42, O 2.48, O 2.53, O 2.69, Y 2.94, Y 2.97, Y 3.04, O 3.06, O 3.16, O 3.28", "guest_moves_Å": 2.9, "film's_largest_move_Å": 1.4}, {"top_eV": 2.14, "neighbours_at_the_top_Å": "O 2.28, O 2.37, O 2.40, O 2.78, Y 2.81, O 2.90", "next_site_eV": 0.48, "neighbours_there_Å": "O 2.36, O 2.53, O 2.58, O 2.64, O 2.73, O 2.78, Y 3.03", "guest_moves_Å": 2.9, "film's_largest_move_Å": 1.7}, {"top_eV": 2.06, "neighbours_at_the_top_Å": "O 2.36, O 2.40, O 2.58, O 2.66, O 2.77, Y 2.91, O 2.92, Y 3.00, Y 3.15, O 3.27", "next_site_eV": 1.65, "neighbours_there_Å": "O 2.33, O 2.41, O 2.60, O 2.62, O 2.72, Y 2.91, O 2.95, Y 3.05", "guest_moves_Å": 0.3, "film's_largest_move_Å": 2.3, "lesser_sites_passed": 3}, {"top_eV": 2.7, "neighbours_at_the_top_Å": "O 2.32, O 2.34, O 2.38, Y 2.75, O 2.98, O 3.19", "next_site_eV": 0.99, "neighbours_there_Å": "O 2.40, O 2.56, O 2.71, O 2.71, Y 2.88, O 2.88, O 2.91, O 2.99, Y 3.01, Y 3.02, O 3.20", "guest_moves_Å": 4.0, "film's_largest_move_Å": 1.7}], "film's_bonds_changed_at_the_end": {"broken": {"Y–O": 15}, "made": {"Y–O": 17}}, "lasting_change_in_the_film_eV": 0.14}}}, "run_times": ["further relaxations at one charge, in r²SCAN at the searches' cutoff, in our DFT code (106 atoms): 939 s on 8 vCPUs (AMD EPYC).", "a stretch of the search for hops, in r²SCAN at the searches' cutoff, in our DFT code, 4 runs (106 atoms): 2,590 to 7,962 s each on 16 vCPUs (AMD EPYC, AMD EPYC 9755, Intel Xeon).", "searches for saddles and their ends with a learned potential, and not DFT, 2 runs (106 atoms): 357 to 367 s each on one shared H100.", "saddles from proposed paths, in r²SCAN at the searches' cutoff, in our DFT code (106 atoms): 3,751 s on 8 vCPUs (Intel Xeon).", "bands that could complete a lower chain, in r²SCAN at the searches' cutoff, in our DFT code (106 atoms): 27 s on one H100.", "single points in r²SCAN, with the search for lower states, in our DFT code, 4 runs (105 to 106 atoms): 354 to 969 s each on 8 vCPUs (AMD EPYC, Intel Xeon).", "single points in r²SCAN, then r²SCAN+rVV10, then PBEsol, with the search for lower states, in our DFT code, 2 runs (106 atoms): 152 to 153 s each on 8 vCPUs (Intel Xeon).", "single points in HSE06, then DD-PBE0, with the search for lower states, in our DFT code, 2 runs (106 atoms): 16 to 17 s each on one H100.", "relaxations of the film with the guest taken out, in r²SCAN at the searches' cutoff, in our DFT code (105 atoms): 927 s on 4 vCPUs (Intel Xeon)."]}